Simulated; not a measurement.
{"formula": "Ca2MnZrO6", "space_group": "P2_1/c", "property": "band gap", "method": {"name": "HSE06, without phonons or spin–orbit coupling", "program": "dft", "known_error": "In our tests on 44 magnetic insulators of 3d metals, HSE06 missed the measured gap, mostly an edge of absorption, by 0.7 eV on average, and was usually too wide."}, "notes": ["Excitations within a partly filled d shell can absorb light far below this gap.", "The remaining notes are on the crystal's structure and ground state.", "r²SCAN+U can choose the wrong magnetic order, or give one to a crystal that really has none."], "caution": "The crystal's structure or ground state is in some doubt; see the notes after the results.", "structure": {"cell": {"a": 5.425, "b": 5.532, "c": 9.414, "beta": 124.82}, "sites": [["Ca", "4e", 0.2381, 0.0454, 0.749], ["Mn", "2a", 0, 0, 0], ["Zr", "2d", 0.5, 0, 0.5], ["O", "4e", 0.1495, 0.2181, 0.4552], ["O", "4e", 0.2372, 0.6978, 0.4557], ["O", "4e", 0.3231, 0.0241, 0.2384]], "relaxed_in": "r²SCAN+U (U = 1.7 eV on Mn)", "starting_structure": "a calculated one from the Alexandria database"}, "values": {"band_gap_eV": 3.67, "gap_type": "direct", "valence_top_at": "Γ", "conduction_bottom_at": "Γ", "least_direct_gap_eV": 3.67, "sizes_of_the_largest_moments_within_atomic_spheres_μB": {"Mn": 2.63}}, "ground_state": {"method": "r²SCAN+U", "program": "dft", "energy_above_hull_meV_per_atom": 3, "band_gap_eV": 2.56, "magnetic_order": "antiferromagnetic"}, "notes_on_the_results": {"notes": ["The remaining notes are on the crystal's structure and ground state.", "In rougher runs, whose k-points may differ, another magnetic order has nearly the lowest one's energy, and a gap in r²SCAN+U that is about 0.3 eV wider."]}, "run_times": {"this_property": ["HSE06 single point with band energies (20 atoms, 36 k-points, bands at 9 k-points, spin-polarised): 59 s on 16 vCPUs (AMD EPYC)."]}}